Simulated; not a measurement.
{"formula": "DyFeO3", "space_group": "Pnma", "property": "the electronic and static permittivities, Born charges and optical vibrations at Γ", "method": {"name": "the dielectric response, starting from the crystal as relaxed in PBE+D3", "program": "our DFT code", "run_in": "PBE+D3", "as_run": ["Our DFT code calculated the response to a field and the vibrations at Γ by perturbation theory in PBE+D3, for the relaxed crystal, in its magnetic order."], "by_quantity": ["birefringence: PBE+D3, of the electrons alone, at long wavelengths; in size", "refractive index: PBE+D3, of the electrons alone, at long wavelengths"], "in_general": "Perturbation theory gives the electronic permittivity and, except in most magnets, the Born charges. Where it can't take the ground state's functional, another stands in. Harmonic vibrations give the ions' part. Against measurements, r²SCAN's electronic permittivity was typically 5% off (HSE06's 2%), at worst 31% high or 66% low, and the top frequency 3%. Across 120 crystals, r²SCAN's static permittivity was typically 4% off below 20, and 21% above. Our DFT code gives the electrons' response and force constants. A repeat uses VASP. Our own scripts take slopes where runs give only forces or Berry phases, impose symmetry and sum rules, find the modes, and apply Gonze and Lee's formulas.", "caveats": ["In our tests r²SCAN's ε∞ was 7% above measurement in GaAs, but 29% in Cu₂O, whose band edge has d states.", "Our PAW files hold the 4f electrons of Dy in the core, as those of a trivalent ion, so its 4f moments and levels are left out unless a method treats that shell by name."]}, "notes": ["Our DFT code calculated the response to a field and the vibrations at Γ by perturbation theory in PBE+D3, for the relaxed crystal, in its magnetic order."], "caution": "Some of these results are doubtful; see the notes after them.", "structure": {"cell": {"a": 5.634, "b": 7.576, "c": 5.247}, "sites": [["Dy", "4c", 0.0737, 0.25, 0.479], ["Fe", "4a", 0, 0, 0], ["O", "4c", 0.461, 0.25, 0.6132], ["O", "8d", 0.1935, 0.5575, 0.6915]], "relaxed_in": "PBE+D3", "starting_structure": "a measured one from the Crystallography Open Database"}, "values": {"electronic_permittivity": 12.33, "static_permittivity": 49.6, "refractive_index": 3.511, "birefringence": 0.239, "lowest_optical_vibration_at_Γ_in_cm⁻¹": 70, "highest_vibration_at_Γ_without_the_longitudinal_shift_in_cm⁻¹": 559, "highest_vibration_at_Γ_with_the_longitudinal_shift_in_cm⁻¹": 559}, "notes_on_the_results": {"notes": ["Electronic permittivity ε∞, with the ions held: 12.96 along a, 12.73 along b and 11.30 along c, with a mean of 12.33. Well below the gap and above the vibrations, the mean gives a refractive index of 3.511, and the birefringence is 0.239. In PBE+D3, whose gaps are usually too narrow, the least direct gap is only 0.52 eV, so the index and the figures that follow from it may be too large. In our tests r²SCAN's ε∞ was 7% above measurement in GaAs, but 29% in Cu₂O, whose band edge has d states.", "Born charges in e, as means over directions: Dy +3.89 (principal values +3.64, +3.73 and +4.32), Fe +5.11, O1 −3.02 (principal values −3.95, −2.96 and −2.15), O2 −3.00 (principal values −4.02, −2.57 and −2.39).", "Static permittivity, with the ions free and the cell held: 52.6 along a, 51.4 along b and 44.8 along c, with a mean of 49.6. Of the 37.3 that the ions add to the mean, 6.88 comes from the vibration at 199 cm⁻¹ (kinetic energy 56% Fe and 40% O), 6.31 from that at 150 cm⁻¹ (64% O, 24% Fe and 12% Dy) and 5.92 from that at 215 cm⁻¹ (66% O, 21% Fe and 13% Dy). The lowest vibration that adds 0.1 or more is at 94 cm⁻¹ (74% Dy and 23% Fe), and adds 0.28. The polar vibrations' mean frequency, weighted by what each adds and taken over inverse squares, is 198 cm⁻¹.", "Optical vibrations at Γ, without the longitudinal shift, run from 70 to 559 cm⁻¹, and number 57. The lowest one's kinetic energy is 78% Dy, 12% O and 10% Fe, and the highest one's 100% O. With the field that a long polar wave brings, the polar vibrations reach 554 cm⁻¹ at most, so the highest frequency is still the 559 of one that isn't polar."], "on_the_method": {"caveats": ["In PBE+D3, whose gaps are usually too narrow, the least direct gap is only 0.52 eV, so the index and the figures that follow from it may be too large."]}}, "run_times": {"this_calculation": ["Our DFT code, PBE+D3 DFPT Γ-point phonons, permittivity and Born charges with their ground state (20 atoms, 180 k-points, 1,152-point k-mesh for the field's response in a reduced basis, spin-polarised): 33 min on 32 vCPUs (Intel Xeon)."]}}